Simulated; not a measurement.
{"formula": "RuAsP", "space_group": "Pmn2_1", "property": "elastic stiffness", "method": {"name": "r²SCAN, from the stresses under strains of about 1% with the atoms relaxed, at 0 K", "program": "dft", "known_error": "In our tests of r²SCAN on semiconductors and insulators without moments, the bulk modulus was typically 6% from the measured one (167 crystals), and the shear modulus 4%, mostly too high (57)."}, "notes": ["The constants are the independent ones, in Voigt's notation, with x along a and y in the plane of a and b.", "The first three moduli are a polycrystal's, as Hill's means of Reuss's and Voigt's bounds, and they give the sound speeds and the Debye temperature. The hydrostatic bulk modulus is a single crystal's, in the limit of zero pressure. The minimum conductivity is Cahill's estimate of what vibrations alone would carry in the same solid fully disordered, at high temperature, and isn't the crystal's.", "An elastically stable crystal can still have unstable vibrations."], "caution": "The crystal's structure or ground state is in some doubt; see the notes after the results.", "structure": {"cell": {"a": 2.946, "b": 6.063, "c": 5.273}, "sites": [["Ru", "2a", 0, 0.236, 0], ["As", "2a", 0, 0.6229, 0.1542], ["P", "2a", 0, 0.8838, 0.8204]], "relaxed_in": "r²SCAN", "starting_structure": "a calculated one from the Open Quantum Materials Database"}, "values": {"bulk_modulus_GPa": 180, "shear_modulus_GPa": 133, "young_modulus_GPa": 321, "poisson_ratio": 0.2, "elastically_stable": true, "elastic_constants_GPa": {"C11": 296, "C12": 44.9, "C13": 118, "C22": 433, "C23": 110, "C33": 367, "C44": 161, "C55": 169, "C66": 88.9}, "density_g_per_cm3": 7.3, "hydrostatic_bulk_modulus_GPa": 177, "bulk_modulus_bounds_GPa": [177, 182], "shear_modulus_bounds_GPa": [128, 139], "universal_anisotropy_index": 0.45, "bulk_over_shear_modulus": 1.35, "young_moduli_along_x_y_z_GPa": [258, 400, 300], "linear_compressibilities_along_x_y_z_per_TPa": [2.57, 1.69, 1.4], "longitudinal_sound_speed_km_per_s": 7.0, "transverse_sound_speed_km_per_s": 4.28, "mean_sound_speed_km_per_s": 4.72, "debye_temperature_K": 561, "minimum_lattice_thermal_conductivity_W_per_m_K": 1.4}, "measured": ["Measured on RuPAs (loellingite, Pnnm): density 7.41 g/cm³ (298 K)."], "ground_state": {"method": "r²SCAN", "program": "dft", "energy_above_hull_meV_per_atom": 6, "magnetic_order": "none"}, "notes_on_the_results": {"notes": ["The remaining notes are on the crystal's structure and ground state.", "In r²SCAN, a gap as narrow as this crystal's is often half the real one, or less."]}, "run_times": {"this_property": ["r²SCAN relaxation in a fixed cell for the elastic constants, 6 runs (6 atoms, 540 k-points): from 17 s (5 steps) to 22 s (6 steps) on 16 vCPUs (AMD EPYC), summing to 2.0 min."]}}